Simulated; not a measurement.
{"material": "amorphous SiO₂/largely crystalline HfO₂ with an oxide layer of Be, at 3.6×10¹⁴ cations/cm²", "family": "thinner and thicker dipole layers between amorphous silica and largely crystalline hafnia", "design": {"dopant": "Be", "codopant": null, "share": 50, "cations": 4}, "added_cations_1e14_per_cm2": {"Be": 3.63}, "method": "Learned potentials made this structure. NEP89 quenched the two films, and PET-MAD relaxed them, and then, with every mass set to 25 u, melted the middle of the stack at 5000 K, held it at 3200 K for 4.5 ps, cooled it to 1400 K in 9 ps and then to 100 K, and relaxed it. r²SCAN at 500 eV (PAW, Γ point, dipole correction) then relaxed it for up to 12 steps, towards 0.12 eV/Å. Atoms tagged 0 stayed where the potentials put them, and those tagged 2 moved as one body. The undoped stacks' and crystalline oxides' values were calculated beforehand in the DFT code, with the same PAW files. A threshold shift is the vacuum step of a blank, which is the same stack with a layer of HfO₂, less this stack's. The blank's layer has as many cations as this one. What HSE06 adds to the blank is taken from a blank with eight. No cell was tested for whether bonds still join the silica to the hafnia.", "check_against_measurements": "At this dose the method failed its check. With La, Al and Y, mean shifts from the blank were 0.165 V off, where predicting no shift gives 0.166, though the three came out in the measured order. From the stack with no layer, which wasn't the check's zero, they were 0.05 V off. The measured values were interpolated or scaled from other doses, and the other elements and quantities are unchecked at this one. No measured shift was compared for Be.", "limits": "There is no silicon channel, gate metal or fixed charge, and the layer was put at the interface by hand. The potentials have no explicit long-range electrostatics. PET-MAD's energies favour large dipoles more than r²SCAN's do, so it probably exaggerates differences between layers. The slab's free faces can set its gap. The melt's height is fixed by an assumed volume for each oxide, which the added thickness mostly repeats.", "note": "This is one small glass. Its step scatters from glass to glass by 0.6 to 1.2 V, depending on the layer, so only the mean of many is a prediction. A state's shares are as the DFT code divides it among the atoms, and another division would give other shares.", "zero_of_the_shifts": "The blank only adds HfO₂ to HfO₂, which should shift nothing, yet its vacuum step lies 0.21 ± 0.05 V from that of the stack with no layer, for an unknown cause. So the zero of these shifts is unsure by about that much, and those from the blank were mostly more negative than the measured ones.", "threshold_shift_of_all_cells_V": {"mean": 0.007, "standard_error": 0.064, "cells": 128, "mean_from_the_stack_with_no_layer": 0.22}, "r2SCAN": {"vacuum_step_hafnia_less_silica_eV": -1.438, "slab_gap_eV": 4.058, "highest_filled_state_shares": {"O": 0.94, "Si": 0.02, "Hf": 0.01, "Be": 0.02}, "lowest_empty_state_shares": {"O": 0.38, "Si": 0.0, "Hf": 0.61, "Be": 0.01}, "threshold_shift_V": 0.009, "largest_force_left_eV_per_angstrom": 0.079, "dopants": {"Be": {"effective_coordination_number": 3.55, "oxygen_bond_angstrom": 1.62, "share_of_its_oxygens_on_Si": 0.21, "share_of_its_oxygens_on_Hf": 0.86}}, "Si_O_Si_bridges": 45, "oxygens_on_one_Si": 6, "O_O_bonds": 0}, "structure_from_the_learned_potentials": {"cell_angstrom": [10.5, 10.5, 27.0], "elements": "O O O O O Si Si O O O O O O O Si O O Si O O O Si Si Si Si O O Si O O O Si O Si O O O O O O O Si O O O Si O Si O O Si Si O O Si O Si O O Si Si O O O Si O Si O O Si O Si O O O O Hf Hf O Hf Hf O O O O O O O O Hf O O Hf Hf O Hf O Hf Hf O O O Hf O Hf Hf O Hf O Hf O O O O Hf O Hf Hf O Hf O Hf O Hf O O O O O O O O O O O O O O O Hf Hf Hf O O Be Be O O O O Be Be", "tags": "00010000110000011110000101110100111110010010011010111110110100111001111021121221221111122221212221111121122211212212122211121112221211222121211211111111", "positions_angstrom": [[8.595, 2.858, 5.138], [7.49, 2.323, 7.448], [4.572, 2.184, 7.732], [4.568, 7.196, 13.587], [8.938, 7.068, 8.389], [7.246, 3.088, 6.039], [4.482, 1.883, 6.143], [7.182, 4.684, 6.321], [7.646, 3.062, 11.527], [2.919, 1.193, 9.394], [0.291, 10.341, 7.802], [3.583, 8.041, 5.686], [9.866, 8.601, 6.096], [5.073, 6.066, 6.25], [10.054, 2.414, 5.74], [9.952, 4.543, 11.384], [1.86, 5.73, 11.863], [4.538, 1.525, 9.198], [2.597, 3.278, 12.012], [5.875, 2.416, 5.459], [7.478, 7.368, 6.288], [3.532, 6.531, 6.29], [8.811, 2.454, 8.37], [4.76, 8.781, 13.229], [6.568, 6.095, 6.824], [8.704, 3.77, 9.246], [2.454, 9.368, 10.534], [1.862, 2.324, 13.096], [2.935, 6.519, 7.81], [3.302, 4.756, 9.886], [10.207, 0.818, 5.402], [3.209, 9.513, 6.273], [4.518, 5.08, 12.145], [9.955, 8.646, 11.535], [0.604, 9.228, 12.532], [1.911, 0.909, 12.262], [9.038, 1.158, 9.288], [2.65, 5.409, 5.476], [6.499, 6.269, 8.445], [5.506, 2.305, 10.221], [4.184, 0.282, 5.898], [2.167, 3.931, 6.017], [0.932, 5.738, 9.442], [8.343, 9.506, 7.915], [10.048, 2.59, 7.35], [7.675, 6.795, 9.43], [5.727, 1.591, 12.775], [9.527, 10.202, 8.812], [7.774, 5.695, 10.603], [0.786, 3.398, 5.314], [3.126, 4.709, 11.524], [2.085, 9.861, 12.065], [9.97, 9.417, 10.137], [4.882, 10.395, 9.393], [0.491, 5.744, 11.012], [2.064, 4.099, 7.652], [3.253, 10.072, 9.3], [2.138, 1.173, 17.057], [1.741, 9.798, 5.678], [8.48, 4.238, 10.768], [8.673, 8.107, 7.12], [3.147, 9.31, 7.876], [10.139, 7.089, 11.332], [5.735, 8.851, 11.952], [7.145, 9.294, 11.334], [3.262, 2.797, 5.612], [2.335, 5.307, 8.722], [7.394, 8.232, 10.151], [7.194, 0.371, 11.033], [6.533, 1.848, 11.41], [8.53, 9.023, 12.35], [0.245, 10.005, 6.212], [4.009, 2.736, 21.796], [0.151, 2.97, 18.337], [0.636, 3.271, 15.919], [1.568, 2.736, 21.856], [0.096, 1.18, 17.383], [2.717, 4.485, 21.43], [9.217, 7.985, 19.842], [6.46, 1.242, 14.564], [0.128, 6.234, 20.332], [9.258, 9.74, 21.792], [3.983, 8.215, 16.704], [5.259, 6.415, 18.24], [6.165, 7.092, 15.847], [8.371, 1.115, 13.763], [2.641, 2.234, 14.491], [9.257, 2.74, 21.794], [6.816, 2.737, 21.849], [2.716, 0.985, 21.43], [6.497, 0.988, 20.031], [6.821, 5.748, 13.406], [7.963, 4.487, 21.423], [4.382, 4.516, 17.719], [1.567, 9.734, 21.855], [0.13, 2.737, 20.326], [9.22, 0.993, 19.838], [1.392, 5.099, 16.611], [4.072, 1.023, 17.695], [5.199, 9.884, 18.211], [7.364, 5.254, 17.382], [2.81, 3.646, 16.921], [2.716, 7.984, 21.432], [5.197, 0.835, 16.112], [3.971, 6.66, 15.45], [5.378, 6.238, 20.322], [6.493, 4.488, 20.032], [7.964, 7.986, 21.424], [5.49, 9.548, 14.417], [9.436, 2.686, 14.746], [3.969, 0.988, 19.844], [10.333, 6.052, 17.804], [6.817, 6.238, 21.847], [4.01, 9.74, 21.801], [9.441, 8.014, 17.562], [3.968, 7.991, 19.845], [5.969, 9.123, 16.451], [7.966, 0.988, 21.421], [1.245, 0.986, 20.04], [0.132, 9.735, 20.325], [2.103, 6.025, 15.101], [9.029, 4.141, 17.578], [9.061, 4.67, 15.532], [5.379, 2.737, 20.323], [7.105, 3.097, 14.875], [8.818, 2.284, 16.825], [10.331, 0.707, 15.411], [1.243, 4.488, 20.044], [1.569, 6.235, 21.862], [4.012, 6.238, 21.798], [7.483, 8.09, 17.59], [6.817, 9.738, 21.85], [3.251, 9.285, 13.003], [4.947, 4.901, 15.801], [9.214, 4.493, 19.839], [3.965, 4.491, 19.842], [9.258, 6.236, 21.803], [7.593, 10.129, 15.652], [1.245, 7.981, 20.043], [9.19, 9.872, 14.516], [5.378, 9.738, 20.326], [7.017, 5.096, 15.178], [9.687, 8.298, 15.645], [6.494, 7.988, 20.033], [2.123, 2.512, 15.895], [5.445, 5.963, 12.855], [0.285, 2.692, 13.317], [5.101, 2.698, 18.199], [10.369, 9.745, 18.105], [2.916, 6.102, 17.642], [6.639, 6.684, 17.399], [3.878, 7.393, 18.137]]}, "structure_after_r2SCAN": {"cell_angstrom": [10.5, 10.5, 27.0], "elements": "O O O O O Si Si O O O O O O O Si O O Si O O O Si Si Si Si O O Si O O O Si O Si O O O O O O O Si O O O Si O Si O O Si Si O O Si O Si O O Si Si O O O Si O Si O O Si O Si O O O O Hf Hf O Hf Hf O O O O O O O O Hf O O Hf Hf O Hf O Hf Hf O O O Hf O Hf Hf O Hf O Hf O O O O Hf O Hf Hf O Hf O Hf O Hf O O O O O O O O O O O O O O O Hf Hf Hf O O Be Be O O O O Be Be", "tags": "00010000110000011110000101110100111110010010011010111110110100111001111021121221221111122221212221111121122211212212122211121112221211222121211211111111", "positions_angstrom": [[8.595, 2.858, 5.138], [7.49, 2.323, 7.448], [4.572, 2.184, 7.732], [4.808, 7.161, 13.705], [8.938, 7.068, 8.389], [7.246, 3.088, 6.039], [4.482, 1.883, 6.143], [7.182, 4.684, 6.321], [7.714, 3.051, 11.488], [2.953, 1.185, 9.412], [0.291, 10.341, 7.802], [3.583, 8.041, 5.686], [9.866, 8.601, 6.096], [5.073, 6.066, 6.25], [10.054, 2.414, 5.74], [10.0, 4.552, 11.408], [1.953, 5.645, 11.882], [4.57, 1.517, 9.201], [2.969, 3.279, 12.089], [5.875, 2.416, 5.459], [7.478, 7.368, 6.288], [3.532, 6.531, 6.29], [8.811, 2.454, 8.37], [4.887, 8.754, 13.338], [6.568, 6.095, 6.824], [8.754, 3.784, 9.234], [2.541, 9.364, 10.574], [2.224, 2.334, 13.174], [2.935, 6.519, 7.81], [3.329, 4.735, 9.853], [10.207, 0.818, 5.402], [3.209, 9.513, 6.273], [4.689, 5.273, 11.981], [10.048, 8.671, 11.537], [0.677, 9.33, 12.55], [2.208, 0.902, 12.358], [9.041, 1.158, 9.286], [2.65, 5.409, 5.476], [6.499, 6.269, 8.445], [5.536, 2.265, 10.256], [4.184, 0.282, 5.898], [2.167, 3.931, 6.017], [0.959, 5.75, 9.473], [8.343, 9.506, 7.915], [10.048, 2.59, 7.35], [7.678, 6.795, 9.427], [5.955, 1.567, 12.849], [9.527, 10.202, 8.812], [7.839, 5.705, 10.6], [0.786, 3.398, 5.314], [3.291, 4.737, 11.496], [2.24, 9.851, 12.12], [10.014, 9.406, 10.122], [4.918, 10.386, 9.361], [0.574, 5.729, 11.056], [2.064, 4.099, 7.652], [3.29, 10.067, 9.302], [2.55, 1.134, 17.123], [1.741, 9.798, 5.678], [8.54, 4.246, 10.759], [8.673, 8.107, 7.12], [3.147, 9.31, 7.876], [10.308, 7.118, 11.416], [5.84, 8.885, 12.049], [7.229, 9.28, 11.363], [3.262, 2.797, 5.612], [2.335, 5.307, 8.722], [7.395, 8.22, 10.164], [7.268, 0.349, 11.021], [6.618, 1.826, 11.41], [8.626, 9.009, 12.341], [0.245, 10.005, 6.212], [4.458, 2.715, 21.885], [0.577, 2.959, 18.422], [1.038, 3.216, 16.032], [2.017, 2.715, 21.945], [0.51, 1.169, 17.461], [3.166, 4.464, 21.52], [9.666, 7.964, 19.931], [6.82, 1.213, 14.583], [0.578, 6.213, 20.421], [9.707, 9.719, 21.881], [4.374, 8.191, 16.861], [5.708, 6.402, 18.329], [6.546, 7.072, 15.917], [8.758, 1.131, 13.812], [3.006, 2.209, 14.563], [9.706, 2.718, 21.883], [7.265, 2.716, 21.938], [3.165, 0.964, 21.518], [6.946, 0.966, 20.12], [6.982, 5.637, 13.456], [8.412, 4.466, 21.512], [4.842, 4.475, 17.824], [2.016, 9.712, 21.944], [0.579, 2.716, 20.415], [9.669, 0.972, 19.927], [1.845, 5.014, 16.771], [4.508, 1.021, 17.779], [5.64, 9.89, 18.29], [7.768, 5.236, 17.441], [3.278, 3.561, 17.036], [3.165, 7.963, 21.521], [5.645, 0.849, 16.212], [4.361, 6.636, 15.608], [5.827, 6.216, 20.411], [6.942, 4.466, 20.121], [8.413, 7.965, 21.513], [5.575, 9.521, 14.549], [9.821, 2.663, 14.829], [4.418, 0.966, 19.933], [10.76, 6.029, 17.862], [7.266, 6.217, 21.936], [4.459, 9.718, 21.89], [9.869, 8.004, 17.636], [4.417, 7.97, 19.934], [6.337, 9.112, 16.507], [8.415, 0.966, 21.51], [1.694, 0.965, 20.129], [0.581, 9.714, 20.414], [2.517, 5.941, 15.257], [9.437, 4.13, 17.64], [9.418, 4.622, 15.575], [5.828, 2.716, 20.412], [7.446, 3.051, 14.95], [9.216, 2.271, 16.924], [10.683, 0.691, 15.492], [1.692, 4.467, 20.134], [2.018, 6.214, 21.951], [4.461, 6.216, 21.887], [7.914, 8.084, 17.629], [7.266, 9.717, 21.939], [3.346, 9.157, 13.056], [5.346, 4.868, 15.9], [9.663, 4.472, 19.928], [4.414, 4.47, 19.931], [9.707, 6.215, 21.892], [7.894, 10.022, 15.515], [1.694, 7.96, 20.132], [9.601, 9.869, 14.519], [5.827, 9.717, 20.415], [7.365, 5.051, 15.22], [10.095, 8.358, 15.727], [6.943, 7.967, 20.122], [2.536, 2.455, 15.994], [5.626, 5.957, 12.883], [0.66, 2.742, 13.396], [5.57, 2.669, 18.298], [10.797, 9.728, 18.193], [3.364, 6.045, 17.773], [7.063, 6.674, 17.452], [4.321, 7.358, 18.264]]}, "run_times": ["melt and quench of 2 cells with the learned potential PET-MAD, 64 runs (152 atoms): 2,042 to 4,110 s each on 4 vCPUs (AMD EPYC, Intel Xeon).", "r²SCAN relaxation, 128 runs (152 atoms): 95 to 919 s each on 16 vCPUs (AMD EPYC, Intel Xeon).", "HSE06 single point, 4 runs (152 atoms): 384 to 696 s each on 16 vCPUs (AMD EPYC, Intel Xeon)."]}